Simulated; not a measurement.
{"formula": "BaAgP3O9", "space_group": "P2_12_12_1", "property": "band gap", "method": {"name": "HSE06, without phonons or spin–orbit coupling, but for the values that name the coupling", "program": "dft"}, "notes": ["HSE06's band edges were sought on its k-mesh, at points where the ground state's bands lie at or near their edges, and where its own levels pointed to a narrower gap. So a place that symmetry doesn't fix is usually taken from those bands, and is only rough.", "Coordinates of k are in the reciprocal axes of the conventional cell."], "structure": {"cell": {"a": 5.91, "b": 11.113, "c": 12.358}, "sites": [["Ag", "4a", 0.1029, 0.0166, 0.3665], ["Ba", "4a", 0.0958, 0.3904, 0.4187], ["P", "4a", 0.0896, 0.2956, 0.6854], ["P", "4a", 0.1055, 0.6537, 0.6432], ["P", "4a", 0.1113, 0.9138, 0.6317], ["O", "4a", -0.0075, 0.0627, 0.9308], ["O", "4a", 0.0139, 1.001, 0.5526], ["O", "4a", 0.0837, 0.1797, 0.763], ["O", "4a", 0.0766, 0.4021, 0.7732], ["O", "4a", 0.1062, 0.7815, 0.5806], ["O", "4a", 0.1154, 0.7979, 0.886], ["O", "4a", 0.1633, 0.0587, 0.1796], ["O", "4a", 0.1733, 0.3673, 0.1978], ["O", "4a", 0.1886, 0.6994, 0.1287]], "relaxed_in": "r²SCAN", "starting_structure": "a measured one from the Crystallography Open Database"}, "values": {"band_gap_eV": 5.13, "gap_type": "indirect", "valence_top_at": "near k = (0.32, 0, 0)", "conduction_bottom_at": "Γ", "least_direct_gap_eV": 5.16, "least_direct_gap_at": "Γ", "band_gap_with_spin_orbit_eV": 5.08}, "ground_state": {"method": "r²SCAN", "program": "dft", "energy_above_hull_meV_per_atom": 0, "band_gap_eV": 3.73, "magnetic_order": "none"}, "notes_on_the_results": {"notes": ["The gap with spin–orbit coupling is HSE06's, less the 0.05 eV that the coupling takes from the gap in r²SCAN on this structure."], "on_the_method": {"known_error": "In our tests on crystals other than halides to which it gave 4 to 6 eV, HSE06 missed 14 measured band gaps by 0.4 eV on average, nearly always too narrow, and 28 edges of absorption by as much, either way."}}, "run_times": {"this_property": ["HSE06 single point with band energies (56 atoms, 8 k-points, bands at 5 k-points): 2.1 min on 32 vCPUs (AMD EPYC).", "r²SCAN+SOC single point with band energies (56 atoms, 12 k-points, with a search for the band edges over many further k-points): 8.1 min on 16 vCPUs (AMD EPYC).", "Together these used 3.3 vCPU-hours.", "Of these, the runs added for a study of the band edges with spin–orbit coupling (methods run: r²SCAN+SOC) used 2.2 vCPU-hours.", "A calculation may also rest on runs that weren't added for it."]}}